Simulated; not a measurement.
{"formula": "LiAgGa2Se4", "space_group": "I-4", "property": "relaxed structure and formation energy", "method": {"name": "r²SCAN", "program": "dft", "known_error": "On compounds other than oxides and halides in our tests, it missed measured formation enthalpies by 0.06 eV per atom and volumes by 1.6% on average. Its competing phases and elements may have used any of our builds. Put on one zero, their energies agreed within 0.13 meV per atom in nine of ten, but about one magnetic run in fifty ended in another state."}, "notes": ["A learned potential took the relaxation's first steps, and DFT finished it. No distortion of lower symmetry was looked for, except any that an order of spins or orbitals brings, so the crystal may be unstable against one.", "The hull is built from a list of measured and predicted phases of these elements, in the same method. Most of those were relaxed by a learned potential and then loosely by DFT, which in a few left the potential's cell as it was.", "In our tests the cohesive energies of 22 transition metals missed by 0.4 eV per atom on average, and a compound carries its elements' errors in proportion.", "A label such as Ga1 counts that element's sites, in the structure's order.", "The formation energy is relative to bcc Li, fcc Ag, α-Ga and trigonal Se.", "Our list of phases has no other structure of this formula, so none was compared.", "r²SCAN puts Cu's and Ag's filled d levels too high, so such a compound's gap is typically 0.6 to 1.1 eV too narrow, and can close."], "structure": {"cell": {"a": 5.95, "c": 10.901}, "sites": [["Li", "2a", 0, 0, 0], ["Ag", "2c", 0, 0.5, 0.25], ["Ga", "2b", 0, 0, 0.5], ["Ga", "2d", 0, 0.5, 0.75], ["Se", "8g", 0.2237, 0.2567, 0.6212]], "relaxed_in": "r²SCAN", "before_relaxation": {"source": "a calculated one, made by putting other elements into a structure from the Materials Project or the Crystallography Open Database and relaxing it with the learned potential PET-OMat", "space_group": "I-4", "cell": {"a": 5.949, "c": 11.24}, "sites": [["Li", "2a", 0, 0, 0], ["Ag", "2c", 0, 0.5, 0.25], ["Ga", "2b", 0, 0, 0.5], ["Ga", "2d", 0, 0.5, 0.75], ["Se", "8g", 0.2275, 0.257, 0.6208]]}}, "values": {"formation_energy_eV_per_atom": -0.801, "energy_above_hull_meV_per_atom": 0, "cohesive_energy_eV_per_atom": 3.33, "band_gap_eV": 1.78, "gap_is_direct": true, "least_direct_gap_eV": 1.78, "density_g_per_cm3": 4.91, "volume_Å3_per_atom": 24.12, "magnetic_order": "none", "dimensions_of_bonding": 3, "is_polar": false, "nearest_neighbours_Å": {"Ga–Se": 2.42, "Li–Se": 2.56, "Ag–Se": 2.65}, "neighbours": {"Li": "4 Se at 2.56 Å [LiSe₄ tetrahedron, angles 105 to 118°]", "Ag": "4 Se at 2.65 Å [AgSe₄ tetrahedron, angles 106 to 116°]", "Ga1": "4 Se at 2.42 Å [GaSe₄ tetrahedron, angles 107 to 114°]", "Ga2": "4 Se at 2.42 Å [GaSe₄ tetrahedron]", "Se": "2 Ga at 2.42 Å, 1 Li at 2.56 Å and 1 Ag at 2.65 Å"}, "lowest_mixture_of_other_formulas": [{"formula": "AgGaSe2", "space_group": "I-42d", "share_of_atoms": 0.5, "formation_energy_eV_per_atom": -0.542, "structure_is_from": "the Materials Project"}, {"formula": "LiGaSe2", "space_group": "Pna2_1", "share_of_atoms": 0.5, "formation_energy_eV_per_atom": -1.056, "structure_is_from": "the Materials Project"}], "energy_above_that_mixture_meV_per_atom": -2}, "measured": ["Measured on Li0.5Ag0.5GaSe2 (alloy, I-42d): band gap 2.2 eV."], "notes_on_the_results": {"notes": ["Through its 4 Se, Li shares corners with 4 Ag and 8 Ga. Through its 4 Se, Ag shares corners with 4 Li and 8 Ga. Through its 4 Se, each Ga shares corners with 4 Li, 4 Ag and 4 Ga (Ga–Se–Ga 113°).", "The relaxed crystal is itself among the listed phases, one from OQMD.", "No moments survive from a start with parallel spins.", "The band gap is direct, at Γ."]}, "run_times": {"relaxation_and_ground_state": ["The learned potential PET-MAD, first guess at the structure, which DFT may not use (8 atoms): 9 s on 4 vCPUs (Intel Xeon).", "r²SCAN single point, 2 runs (8 atoms): 13 s (4×4×4 k-mesh, spin-polarised) and 13 s (200 k-points) on 4 vCPUs (Intel Xeon).", "r²SCAN relaxation (8 atoms, 4×4×4 k-mesh, 5 steps): 20 s on 4 vCPUs (Intel Xeon).", "r²SCAN single point with band energies, 2 runs (8 atoms, 4×4×4 k-mesh): 7 s (bands at 3 k-points) and 23 s (bands at 62 k-points) on 4 vCPUs (Intel Xeon).", "Together these used 5.7 vCPU-minutes."]}}